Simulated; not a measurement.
{"material": "amorphous SiO₂/largely crystalline HfO₂ with an oxide layer of 75% Mo and 25% Sc", "family": "dipole layers between amorphous silica and largely crystalline hafnia", "design": {"dopant": "Sc", "codopant": "Mo", "share": 75}, "added_cations_1e14_per_cm2": {"Mo": 5.44, "Sc": 1.81}, "method": "Learned potentials made this structure. NEP89 quenched the two films, and PET-MAD relaxed them, and then, with every mass set to 25 u, melted the middle of the stack at 5000 K, held it at 3200 K for 4.5 ps, cooled it to 1400 K in 9 ps and then to 100 K, and relaxed it. r²SCAN at 500 eV (PAW, Γ point, dipole correction) then relaxed it for up to 12 steps, towards 0.12 eV/Å. Atoms tagged 0 stayed where the potentials put them, and those tagged 2 moved as one body. The undoped stacks' and crystalline oxides' values were calculated beforehand in the DFT code, with the same PAW files. A threshold shift is the vacuum step of a blank, which is the same stack with a layer of HfO₂, less this stack's.", "check_against_measurements": "This method missed its check: for six elements, differences between mean shifts were 0.32 V off, where 0.25 was allowed and predicting no change gives 0.44. That supports a large change's direction, and not its size. The other quantities are unchecked. No measured shift was compared for Mo. Measured with Sc alone, in other stacks: −0.05 V for a whole film of its oxide, with fixed charge taken out (Adachi et al., ECS Transactions 11(4), 157, 2007).", "limits": "There is no silicon channel, gate metal or fixed charge, and the layer was put at the interface by hand. The potentials have no explicit long-range electrostatics. PET-MAD's energies favour large dipoles more than r²SCAN's do, so it probably exaggerates differences between layers. The slab's free faces can set its gap. The melt's height is fixed by an assumed volume for each oxide, which the added thickness mostly repeats.", "note": "This is one small glass. Its step scatters from glass to glass by 0.6 to 1.2 V, depending on the layer, so only the mean of many is a prediction. A state's shares are as the DFT code divides it among the atoms, and another division would give other shares.", "zero_of_the_shifts": "The blank only adds HfO₂ to HfO₂, which should shift nothing, yet its vacuum step lies 0.26 ± 0.05 V from that of the stack with no layer, for an unknown cause. So the zero of these shifts is unsure by about that much, and those from the blank were mostly more negative than the measured ones. This layer's mean shift is negative from the blank and positive from the stack with no layer, so the calculation doesn't show which way it moves a threshold.", "threshold_shift_of_all_cells_V": {"mean": -0.142, "standard_error": 0.07, "cells": 127, "mean_from_the_stack_with_no_layer": 0.121}, "r2SCAN": {"vacuum_step_hafnia_less_silica_eV": -2.777, "slab_gap_eV": 1.712, "highest_filled_state_shares": {"Si": 0.03, "O": 0.97, "Hf": 0.0, "Sc": 0.0, "Mo": 0.0}, "lowest_empty_state_shares": {"Si": 0.0, "O": 0.37, "Hf": 0.04, "Sc": 0.0, "Mo": 0.59}, "threshold_shift_V": 0.86, "largest_force_left_eV_per_angstrom": 0.383, "dopants": {"Mo": {"effective_coordination_number": 3.83, "oxygen_bond_angstrom": 1.786, "share_of_its_oxygens_on_Si": 0.04, "share_of_its_oxygens_on_Hf": 0.58}, "Sc": {"effective_coordination_number": 5.31, "oxygen_bond_angstrom": 2.111, "share_of_its_oxygens_on_Si": 0.09, "share_of_its_oxygens_on_Hf": 0.64}}, "Si_O_Si_bridges": 47, "oxygens_on_one_Si": 2, "O_O_bonds": 0}, "structure_from_the_learned_potentials": {"cell_angstrom": [10.5, 10.5, 30.0], "elements": "Si Si O O Si O Si O O O O O Si O O O Si O O O O Si O O Si O O O O O Si O O O O O O Si O O Si O O O Si O O O O O O Si O Si O O O Si O Si Si O Si Si Si Si Si O Si O Si O O O O Hf O Hf O O Hf O O Hf Hf Hf O Hf Hf O Hf O O O O O O O O Hf Hf O O O Hf Hf O Hf O O O O O Hf O O Hf Hf O O O Hf O O O O O Hf O O O Hf Hf O O O O Hf Hf Hf O O O O Sc O O O Sc Mo O O O Mo Mo O O O O O Mo O Mo O O O Mo O O O O O O", "tags": "11101100101010010100111100111001100011101110011100100000011110100000011022212222111112112111122221212221221222112112221111211121112221221121212111111111111111111111111111111", "positions_angstrom": [[9.701, 7.755, 11.404], [9.907, 4.713, 11.305], [9.347, 7.748, 9.838], [8.092, 8.083, 7.634], [0.128, 2.57, 8.982], [7.038, 9.387, 14.031], [3.524, 4.917, 7.659], [3.116, 3.634, 6.715], [1.829, 9.886, 10.11], [4.098, 6.416, 5.167], [4.023, 3.221, 11.218], [0.769, 2.7, 5.738], [0.574, 0.084, 10.858], [2.774, 8.664, 6.137], [2.64, 6.227, 7.3], [7.665, 1.476, 9.578], [5.498, 5.743, 5.8], [0.036, 3.848, 10.029], [1.29, 6.825, 5.212], [4.812, 10.078, 5.731], [4.145, 8.412, 10.111], [4.425, 4.603, 10.464], [10.442, 6.262, 11.588], [3.964, 0.487, 10.75], [6.309, 0.128, 5.926], [5.06, 5.32, 7.306], [4.291, 9.068, 15.734], [4.306, 6.006, 11.277], [3.398, 4.65, 9.22], [6.863, 2.955, 7.369], [2.055, 2.389, 6.694], [5.166, 2.016, 9.126], [1.746, 1.268, 14.993], [10.346, 6.828, 7.553], [1.585, 2.335, 8.252], [8.13, 5.674, 8.647], [9.749, 1.752, 14.301], [7.476, 1.081, 11.155], [6.084, 1.735, 11.634], [6.619, 6.899, 5.743], [10.038, 2.108, 12.724], [10.386, 1.106, 9.724], [6.473, 6.919, 10.171], [3.594, 10.123, 8.166], [2.75, 7.057, 5.906], [8.291, 4.923, 11.092], [5.986, 4.434, 9.983], [7.401, 9.988, 11.403], [6.418, 1.572, 5.166], [9.166, 7.465, 5.312], [8.669, 1.733, 11.977], [3.431, 10.082, 6.56], [10.021, 4.987, 5.801], [7.791, 7.989, 6.026], [2.642, 0.963, 6.196], [6.151, 4.342, 5.192], [6.517, 0.387, 7.51], [5.111, 7.399, 10.95], [10.373, 9.25, 11.53], [3.404, 9.828, 9.761], [4.775, 1.868, 10.707], [9.66, 3.036, 7.721], [7.223, 5.474, 9.986], [9.029, 7.041, 8.473], [10.364, 6.546, 5.942], [6.956, 3.012, 5.736], [6.589, 1.735, 8.396], [8.534, 3.008, 5.339], [9.867, 3.431, 6.147], [10.247, 3.716, 12.561], [7.136, 8.835, 12.537], [7.341, 9.453, 5.473], [6.016, 7.424, 24.828], [8.408, 9.173, 22.82], [3.208, 0.423, 24.775], [3.24, 8.794, 17.454], [5.687, 2.174, 23.017], [9.825, 0.42, 23.306], [6.015, 0.424, 24.828], [3.158, 9.175, 22.818], [2.83, 9.28, 20.749], [2.77, 0.147, 16.905], [9.553, 3.953, 21.169], [2.909, 2.158, 20.7], [0.24, 3.876, 19.325], [7.159, 9.173, 24.405], [9.54, 0.415, 21.168], [1.899, 2.056, 16.873], [4.574, 7.424, 23.301], [9.848, 7.007, 17.455], [5.625, 0.526, 19.476], [0.471, 5.844, 15.206], [10.427, 9.444, 14.987], [5.687, 5.673, 23.016], [3.158, 2.175, 22.819], [0.766, 0.42, 24.831], [3.158, 5.677, 22.819], [1.615, 9.324, 19.009], [8.456, 3.925, 24.78], [8.225, 5.689, 20.692], [1.911, 5.671, 24.406], [6.015, 3.925, 24.83], [0.436, 9.172, 23.018], [6.441, 2.68, 15.11], [7.16, 5.673, 24.406], [1.911, 2.172, 24.406], [9.552, 7.356, 21.023], [7.16, 2.173, 24.406], [0.766, 3.922, 24.834], [3.206, 3.924, 24.774], [4.406, 5.674, 19.538], [4.438, 7.687, 21.056], [8.408, 2.175, 22.822], [5.518, 3.89, 19.531], [6.635, 9.085, 19.206], [3.208, 7.424, 24.777], [9.823, 7.421, 23.306], [4.574, 3.925, 23.302], [4.303, 0.462, 21.151], [5.765, 0.708, 17.21], [6.777, 2.189, 19.294], [2.752, 5.622, 20.672], [0.436, 5.672, 23.019], [9.141, 5.154, 18.967], [1.71, 3.859, 20.805], [4.171, 9.388, 19.191], [0.435, 2.172, 23.021], [0.227, 0.421, 19.436], [4.227, 3.815, 21.193], [8.204, 0.091, 16.123], [0.767, 7.422, 24.831], [1.912, 9.17, 24.405], [9.823, 3.921, 23.307], [4.631, 0.928, 14.486], [8.457, 7.424, 24.781], [8.457, 0.422, 24.779], [2.922, 5.276, 16.041], [8.198, 9.13, 20.698], [4.575, 0.425, 23.303], [8.181, 2.198, 20.732], [5.686, 9.174, 23.015], [1.62, 2.052, 18.965], [8.408, 5.676, 22.821], [7.055, 0.368, 20.92], [0.442, 7.61, 19.196], [1.832, 7.442, 17.246], [4.909, 7.486, 17.851], [1.35, 5.654, 19.069], [6.414, 9.444, 15.819], [1.385, 5.674, 16.605], [8.385, 7.786, 12.351], [1.883, 7.469, 20.807], [7.293, 7.737, 16.625], [8.182, 6.362, 17.369], [9.828, 0.399, 15.576], [0.832, 3.848, 17.223], [2.742, 9.63, 13.473], [3.685, 2.738, 16.283], [0.718, 1.15, 12.112], [5.849, 3.794, 17.488], [5.467, 2.401, 16.442], [6.872, 6.102, 18.901], [5.526, 7.535, 19.519], [9.556, 2.147, 19.263], [8.161, 5.12, 16.252], [0.15, 0.824, 17.183], [3.199, 0.033, 14.819], [6.99, 4.067, 20.891], [6.97, 7.377, 20.94], [5.687, 8.13, 12.261], [1.691, 0.462, 20.955], [9.522, 9.267, 19.188], [4.289, 2.195, 19.206]]}, "structure_after_r2SCAN": {"cell_angstrom": [10.5, 10.5, 30.0], "elements": "Si Si O O Si O Si O O O O O Si O O O Si O O O O Si O O Si O O O O O Si O O O O O O Si O O Si O O O Si O O O O O O Si O Si O O O Si O Si Si O Si Si Si Si Si O Si O Si O O O O Hf O Hf O O Hf O O Hf Hf Hf O Hf Hf O Hf O O O O O O O O Hf Hf O O O Hf Hf O Hf O O O O O Hf O O Hf Hf O O O Hf O O O O O Hf O O O Hf Hf O O O O Hf Hf Hf O O O O Sc O O O Sc Mo O O O Mo Mo O O O O O Mo O Mo O O O Mo O O O O O O", "tags": "11101100101010010100111100111001100011101110011100100000011110100000011022212222111112112111122221212221221222112112221111211121112221221121212111111111111111111111111111111", "positions_angstrom": [[9.76, 7.763, 11.382], [9.949, 4.735, 11.271], [9.367, 7.757, 9.831], [8.092, 8.083, 7.634], [0.13, 2.566, 8.964], [7.279, 9.435, 14.045], [3.524, 4.917, 7.659], [3.116, 3.634, 6.715], [1.875, 9.876, 10.111], [4.098, 6.416, 5.167], [4.067, 3.261, 11.239], [0.769, 2.7, 5.738], [0.616, 0.086, 10.822], [2.774, 8.664, 6.137], [2.64, 6.227, 7.3], [7.694, 1.487, 9.562], [5.498, 5.743, 5.8], [0.051, 3.844, 10.009], [1.29, 6.825, 5.212], [4.812, 10.078, 5.731], [4.232, 8.471, 10.15], [4.448, 4.648, 10.477], [10.504, 6.274, 11.553], [3.985, 0.534, 10.748], [6.309, 0.128, 5.926], [5.06, 5.32, 7.306], [4.83, 9.695, 15.627], [4.35, 6.057, 11.298], [3.418, 4.681, 9.234], [6.863, 2.955, 7.369], [2.055, 2.389, 6.694], [5.181, 2.046, 9.13], [2.146, 1.813, 14.847], [10.346, 6.828, 7.553], [1.585, 2.335, 8.252], [8.13, 5.674, 8.647], [9.984, 1.812, 14.265], [7.533, 1.108, 11.142], [6.144, 1.768, 11.606], [6.619, 6.899, 5.743], [10.132, 2.143, 12.659], [10.396, 1.096, 9.706], [6.533, 6.951, 10.215], [3.594, 10.123, 8.166], [2.75, 7.057, 5.906], [8.333, 4.943, 11.094], [6.004, 4.471, 9.999], [7.471, 10.016, 11.409], [6.418, 1.572, 5.166], [9.166, 7.465, 5.312], [8.731, 1.749, 11.988], [3.431, 10.082, 6.56], [10.021, 4.987, 5.801], [7.791, 7.989, 6.026], [2.642, 0.963, 6.196], [6.151, 4.342, 5.192], [6.517, 0.387, 7.51], [5.179, 7.445, 10.989], [10.419, 9.263, 11.522], [3.452, 9.858, 9.765], [4.81, 1.909, 10.714], [9.66, 3.036, 7.721], [7.249, 5.494, 10.0], [9.029, 7.041, 8.473], [10.364, 6.546, 5.942], [6.956, 3.012, 5.736], [6.589, 1.735, 8.396], [8.534, 3.008, 5.339], [9.867, 3.431, 6.147], [10.315, 3.75, 12.53], [7.245, 8.864, 12.542], [7.341, 9.453, 5.473], [6.849, 8.052, 24.726], [9.241, 9.801, 22.718], [4.041, 1.051, 24.673], [3.928, 9.538, 17.404], [6.52, 2.802, 22.914], [10.658, 1.048, 23.204], [6.848, 1.052, 24.726], [3.992, 9.802, 22.716], [3.631, 9.955, 20.646], [3.278, 0.772, 16.76], [10.385, 4.592, 21.083], [3.718, 2.776, 20.582], [1.069, 4.42, 19.245], [7.992, 9.801, 24.303], [10.346, 1.009, 21.08], [2.426, 2.629, 16.645], [5.407, 8.052, 23.199], [10.686, 7.432, 17.309], [6.392, 1.131, 19.362], [1.796, 6.49, 15.083], [11.208, 9.776, 15.229], [6.52, 6.301, 22.914], [3.991, 2.802, 22.716], [1.599, 1.048, 24.729], [3.991, 6.305, 22.717], [2.322, 9.955, 18.977], [9.289, 4.552, 24.678], [9.059, 6.25, 20.624], [2.744, 6.298, 24.304], [6.848, 4.552, 24.727], [1.269, 9.8, 22.916], [6.94, 3.012, 14.979], [7.994, 6.301, 24.304], [2.744, 2.799, 24.304], [10.387, 7.938, 20.921], [7.993, 2.8, 24.304], [1.599, 4.549, 24.732], [4.039, 4.551, 24.672], [5.154, 6.343, 19.362], [5.318, 8.327, 20.874], [9.241, 2.802, 22.719], [6.344, 4.516, 19.401], [7.35, 9.657, 19.176], [4.041, 8.052, 24.675], [10.656, 8.049, 23.204], [5.408, 4.552, 23.2], [5.129, 1.112, 21.086], [6.396, 1.263, 17.159], [7.558, 2.826, 19.178], [3.536, 6.224, 20.586], [1.269, 6.299, 22.917], [9.867, 5.645, 18.864], [2.52, 4.439, 20.742], [4.792, 10.314, 19.044], [1.268, 2.8, 22.919], [0.988, 1.032, 19.358], [5.042, 4.496, 21.067], [8.774, 0.151, 16.179], [1.6, 8.049, 24.729], [2.745, 9.798, 24.303], [10.656, 4.549, 23.205], [4.864, 1.438, 13.977], [9.29, 8.052, 24.678], [9.29, 1.05, 24.676], [3.956, 5.835, 16.511], [8.977, 9.754, 20.593], [5.408, 1.053, 23.201], [8.94, 2.811, 20.643], [6.519, 9.802, 22.913], [2.358, 2.669, 18.836], [9.241, 6.303, 22.719], [7.867, 0.996, 20.802], [1.232, 8.223, 19.121], [2.623, 8.057, 17.349], [5.764, 8.389, 17.782], [2.087, 6.234, 19.057], [6.967, 9.566, 15.889], [2.334, 6.279, 16.659], [8.46, 7.784, 12.352], [2.748, 8.094, 20.694], [8.046, 7.898, 16.54], [9.093, 6.635, 17.224], [10.356, 0.668, 15.652], [1.551, 4.501, 17.136], [3.03, 9.968, 13.446], [4.295, 3.194, 16.162], [0.796, 1.172, 12.056], [6.568, 4.39, 17.33], [6.072, 2.938, 16.404], [7.586, 6.517, 18.857], [6.408, 7.957, 19.413], [10.315, 2.766, 19.213], [9.19, 5.409, 16.093], [0.676, 1.422, 17.145], [3.605, 0.523, 14.633], [7.79, 4.655, 20.835], [7.828, 7.962, 20.813], [5.779, 8.176, 12.308], [2.494, 1.119, 20.877], [10.264, 9.863, 19.082], [5.079, 2.852, 19.096]]}, "run_times": ["melt and quench of 2 cells with the learned potential PET-MAD, 64 runs (173 atoms): 3,276 to 6,754 s each on 4 vCPUs (AMD EPYC).", "r²SCAN relaxation, 128 runs (173 atoms): 110 to 1,056 s each on 16 vCPUs (AMD EPYC, Intel Xeon).", "HSE06 single point, 4 runs (173 atoms): 512 to 878 s each on 16 vCPUs (AMD EPYC, Intel Xeon)."]}